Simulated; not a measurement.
{"formula": "C16H20MnN6O8", "space_group": "P-1", "property": "band gap and magnetic moments under pressure", "method": {"name": "r²SCAN+rVV10, from cells of slightly less and more volume with the shape and atoms relaxed, at 0 K", "program": "dft", "known_error": "In our tests of r²SCAN on nine mostly stiff crystals without moments, the gap's dE/d ln V was on average 1.0 eV from the measured one and its dE/dP 7 meV per GPa, though a soft crystal's error per GPa can be many times that, and those tests say nothing of a magnet's slopes."}, "notes": ["Its molecules, chains or layers are only weakly bound to one another, so the modulus, and any slope per GPa, is rough.", "The remaining notes are on the crystal's structure and ground state.", "Without a U, the gap in r²SCAN+rVV10 of a compound with moments on an open d shell can be several times too narrow.", "r²SCAN+rVV10 can choose the wrong magnetic order, or give one to a crystal that really has none."], "caution": "The crystal's structure or ground state is in some doubt; see the notes after the results.", "values": {"gap_slope_with_pressure_meV_per_GPa": -96.6, "gap_slope_with_log_volume_eV": 2.12, "least_direct_gap_slope_with_log_volume_eV": 2.13, "log_moment_slope_with_log_volume": 0.0, "hydrostatic_bulk_modulus_GPa": 22.0}, "structure": {"cell": {"a": 7.42, "b": 7.49, "c": 8.773, "alpha": 84.75, "beta": 72.37, "gamma": 69.05}, "sites": [["Mn", "1a", 0, 0, 0], ["C", "2i", 0.0583, 0.2444, 0.4384], ["C", "2i", 0.109, 0.6522, 0.4438], ["C", "2i", 0.1371, 0.7105, 0.2842], ["C", "2i", 0.1518, 0.0234, 0.6408], ["C", "2i", 0.1932, 0.0773, 0.481], ["C", "2i", 0.2801, 0.8415, 0.6867], ["C", "2i", 0.3109, 0.5935, 0.155], ["C", "2i", 0.3698, 0.954, 0.3663], ["O", "2i", 0.1774, 0.4522, 0.7981], ["O", "2i", 0.2245, 0.1343, 0.0013], ["O", "2i", 0.2313, 0.7881, 0.8331], ["O", "2i", 0.4224, 0.9915, 0.2197], ["N", "2i", 0.0085, 0.871, 0.2435], ["N", "2i", 0.4393, 0.7311, 0.5794], ["N", "2i", 0.477, 0.7929, 0.4257], ["H", "2i", 0.0836, 0.291, 0.3154], ["H", "2i", 0.1687, 0.3756, 0.8939], ["H", "2i", 0.2009, 0.5657, 0.823], ["H", "2i", 0.2217, 0.5252, 0.471], ["H", "2i", 0.2746, 0.0989, 0.0959], ["H", "2i", 0.2583, 0.5124, 0.0911], ["H", "2i", 0.3747, 0.6842, 0.0675], ["H", "2i", 0.3505, 0.0882, 0.9115], ["H", "2i", 0.3983, 0.3018, 0.6535], ["H", "2i", 0.426, 0.4915, 0.2035]], "relaxed_in": "r²SCAN+rVV10", "starting_structure": "a measured one from the Crystallography Open Database"}, "ground_state": {"method": "r²SCAN+rVV10", "program": "dft", "energy_above_hull_meV_per_atom": 173, "band_gap_eV": 1.2, "magnetic_order": "ferromagnetic", "kind_of_order_is_decided_in_this_method": false}, "notes_on_the_results": {"notes": ["With 2% less and more volume (steps of 0.02 in ln V), and the shape and atoms relaxed, in the same magnetic order, the pressure changes by +0.47 and −0.41 GPa, which is a bulk modulus of 22.0 GPa. Each 1% of volume changes a by 0.52%, b by 0.45% and c by 0.25%, and the angles too.", "The r²SCAN+rVV10 gap changes by −44 meV when squeezed and by +41 meV when stretched, so dE/d ln V is 2.12 eV and dE/dP is −96.6 meV per GPa.", "The least direct gap changes by −44 meV when squeezed and by +41 meV when stretched, so its dE/d ln V is 2.13 eV and its dE/dP is −96.9 meV per GPa.", "The integral of the spin density's size, which is 0.10 μB per atom, changes by +0.01% when squeezed and by 0.00% when stretched, so d ln m/d ln V is 0.00. The net moment doesn't change.", "The remaining notes are on the crystal's structure and ground state.", "Its volume ends 7% smaller than in the measured structure from which it began. The calculation leaves out thermal and zero-point expansion.", "The magnetic order is undecided, since the lowest states are too close to rank with confidence. The spins lie 7.4 Å or more apart and hardly couple, so they would be paramagnetic at all but the lowest temperatures."]}, "run_times": {"this_property": ["r²SCAN+rVV10 relaxation in a fixed cell, 11 runs (51 atoms, 100 k-points, spin-polarised): from 77 s (1 step) to 5.0 min (8 steps) on 16 vCPUs (Intel Xeon), summing to 34 min.", "r²SCAN+rVV10 single point with band energies, 3 runs (51 atoms, 100 k-points, bands at 55 k-points, spin-polarised): 76 to 98 s each on 16 vCPUs (Intel Xeon), summing to 4.5 min.", "Together these used 10 vCPU-hours."]}}